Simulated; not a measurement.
{"formula": "SrMg11Al", "space_group": "C2/m", "property": "relaxed structure and formation energy", "method": {"name": "r²SCAN", "program": "dft", "known_error": "On alloys and other crystals with few anions or none in our tests, it missed measured formation enthalpies by 0.05 eV per atom and volumes by 1.5% on average. Its competing phases and elements may have used any of our builds. Put on one zero, their energies agreed within 0.13 meV per atom in nine of ten, but about one magnetic run in fifty ended in another state."}, "notes": ["A learned potential took the relaxation's first steps, and DFT finished it. No distortion of lower symmetry was looked for, except any that an order of spins or orbitals brings, so the crystal may be unstable against one.", "The hull is built from a list of measured and predicted phases of these elements, in the same method. Most of those were relaxed by a learned potential and then loosely by DFT, which in a few left the potential's cell as it was.", "The states at the Fermi level are averaged over about 0.1 eV.", "A label such as Mg1 counts that element's sites, in the structure's order.", "The formation energy is relative to fcc Sr (ferromagnetic in r²SCAN, unlike the real metal; the moments lower that metal by about 8 meV per Sr atom), hcp Mg and fcc Al.", "Our list of phases has no other structure of this formula, so none was compared."], "structure": {"cell": {"a": 5.859, "b": 14.633, "c": 7.836, "beta": 111.29}, "sites": [["Sr", "2a", 0, 0, 0], ["Mg", "2c", 0, 0, 0.5], ["Mg", "4e", 0.25, 0.25, 0], ["Mg", "8j", 0.106, 0.3925, 0.2218], ["Mg", "8j", 0.1785, 0.1753, 0.3577], ["Al", "2d", 0, 0.5, 0.5]], "relaxed_in": "r²SCAN", "before_relaxation": {"source": "a calculated one from the Alexandria database", "space_group": "C2/m", "cell": {"a": 5.933, "b": 14.621, "c": 7.839, "beta": 111.32}, "sites": [["Sr", "2a", 0, 0, 0], ["Mg", "2c", 0, 0, 0.5], ["Mg", "4e", 0.25, 0.25, 0], ["Mg", "8j", 0.1056, 0.3929, 0.2216], ["Mg", "8j", 0.1797, 0.1747, 0.3588], ["Al", "2d", 0, 0.5, 0.5]]}}, "values": {"formation_energy_eV_per_atom": -0.045, "energy_above_hull_meV_per_atom": 10, "cohesive_energy_eV_per_atom": 1.91, "band_gap_eV": 0.0, "states_at_fermi_level_per_eV_per_atom": 0.4, "unenhanced_sommerfeld_coefficient_mJ_per_K2_per_mol_of_atoms": 0.93, "density_g_per_cm3": 2.03, "volume_Å3_per_atom": 24.07, "magnetic_order": "none", "dimensions_of_bonding": 3, "is_polar": false, "nearest_neighbours_Å": {"Mg–Al": 2.93, "Mg–Mg": 2.93, "Sr–Mg": 3.66}, "neighbours": {"Sr": "18 Mg at 3.66 to 3.94 Å and 2 Al at 3.95 Å", "Mg1": "2 Al at 2.93 Å, 8 Mg (4 at 2.98 and 4 at 3.12 Å) and 2 Sr at 3.92 Å [icosahedron]", "Mg2": "10 Mg at 2.93 to 3.20 Å and 2 Sr at 3.94 Å [icosahedron]", "Mg3": "1 Al at 2.93 Å, 9 Mg at 2.98 to 3.33 Å and 2 Sr at 3.69 and 3.71 Å [distorted icosahedron]", "Mg4": "12 Mg at 3.02 to 3.65 Å, 1 Al at 3.14 Å and 1 Sr at 3.66 Å", "Al": "10 Mg (6 at 2.93 and 4 at 3.14 Å) and 2 Sr at 3.95 Å [icosahedron]"}, "lowest_mixture_of_other_formulas": [{"formula": "Sr2Mg17", "space_group": "P6_3/mmc", "share_of_atoms": 0.487, "formation_energy_eV_per_atom": -0.053, "structure_is_from": "the Materials Project"}, {"formula": "Mg", "share_of_atoms": 0.385}, {"formula": "SrMgAl3", "space_group": "I-4m2", "share_of_atoms": 0.128, "formation_energy_eV_per_atom": -0.228, "structure_is_by_analogy": true}], "energy_above_that_mixture_meV_per_atom": 10}, "notes_on_the_results": {"notes": ["The relaxed crystal is itself among the listed phases, one from Alexandria.", "No moments survive from a start with parallel spins."]}, "run_times": {"relaxation_and_ground_state": ["The learned potential PET-MAD, first guess at the structure, which DFT may not use (13 atoms): 16 s on 4 vCPUs (AMD EPYC).", "r²SCAN single point, 2 runs (13 atoms): 13 s (108 k-points, light settings) and 16 s (36 k-points, spin-polarised) on 4 vCPUs (AMD EPYC).", "r²SCAN single point, 2 runs (13 atoms): 10 s (108 k-points, spin-polarised, light settings) and 17 s (375 k-points) on 16 vCPUs (AMD EPYC).", "r²SCAN relaxation, 2 runs (13 atoms, 4 steps): 12 s (160 k-points) and 19 s (375 k-points) on 16 vCPUs (AMD EPYC).", "r²SCAN single point with band energies (13 atoms, 192 k-points, bands at 243 k-points): 17 s on 16 vCPUs (AMD EPYC).", "Together these used 23 vCPU-minutes."]}}